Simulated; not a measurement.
{"formula": "YAu2O4", "space_group": "C2/c", "property": "electric field gradients and quadrupole couplings", "method": {"name": "r²SCAN", "program": "dft", "known_error": "These runs use the DFT code's usual PAW data, as the ground state did."}, "notes": ["The gradients are for atoms at rest. Vzz is the tensor's principal value of largest size. A coupling is the size of eQVzz/h, for the isotope's tabulated quadrupole moment Q (Stone, IAEA, INDC(NDS)-0833, 2021). A site's number counts its element's sites in the structure's order.", "Spin–orbit coupling is left out, which can move the gradients at and beside Au. In our tests it moved some heavy elements' by next to nothing, and Bi's in Bi₂Se₃ by over half.", "The gradients are those of the magnetic state, whose order, uneven filling of the orbitals or slight distortion can give a site a gradient or an asymmetry that the structure's symmetry forbids. Where it makes a site's atoms differ, the largest is given. An NQR line leaves out the hyperfine field of that order, which would split it.", "The remaining notes are on the crystal's structure and ground state.", "r²SCAN can choose the wrong magnetic order, or give one to a crystal that really has none."], "caution": "Some of these results are doubtful; see the notes after them.", "structure": {"cell": {"a": 8.311, "b": 10.007, "c": 5.926, "beta": 133.02}, "sites": [["Y", "4e", 0, 0.3756, 0.25], ["Au", "4a", 0, 0, 0], ["Au", "4c", 0.25, 0.25, 0], ["O", "8f", 0.1749, 0.1832, 0.2383], ["O", "8f", 0.1795, 0.4275, 0.0788]], "relaxed_in": "r²SCAN", "starting_structure": "a guess, made by putting other elements into another crystal's structure, and relaxing or resizing it with learned potentials"}, "values": {"sites": {"Y": {"Vzz_1e21_V_per_m2": -1.68, "asymmetry": 0.64}, "Au1": {"Vzz_1e21_V_per_m2": 16.4, "asymmetry": 0.8, "Vzz_axis": "at 87° to its shortest bond (to O)", "isotope": "197Au", "quadrupole_coupling_size_MHz": 218, "highest_NQR_line_MHz": 120}, "Au2": {"Vzz_1e21_V_per_m2": -12.0, "asymmetry": 0.54, "Vzz_axis": "at 31° to its shortest bond (to O)", "isotope": "197Au", "quadrupole_coupling_size_MHz": 159, "highest_NQR_line_MHz": 83.1}, "O1": {"Vzz_1e21_V_per_m2": -10.3, "asymmetry": 0.85, "isotope": "17O", "quadrupole_coupling_size_MHz": 6.38, "highest_NQR_line_MHz": 1.73}, "O2": {"Vzz_1e21_V_per_m2": -10.5, "asymmetry": 0.81, "isotope": "17O", "quadrupole_coupling_size_MHz": 6.51, "highest_NQR_line_MHz": 1.78}}}, "ground_state": {"method": "r²SCAN", "program": "dft", "energy_above_hull_meV_per_atom": 35, "magnetic_order": "antiferromagnetic"}, "notes_on_the_results": {"notes": ["By Löwdin's projections in the DFT code, Au1's d orbitals hold 9.34 electrons, and dxy + dx²−y² − (dxz + dyz)/2 − dz² is −0.37, with z along the axis of Vzz; Au2's d orbitals hold 9.03 electrons, and dxy + dx²−y² − (dxz + dyz)/2 − dz² is +0.37, with z along the axis of Vzz. These counts move charge from anions to cations, so they compare only between sites with like neighbours, and to about 0.03 electron. A positive imbalance makes Vzz more positive, but uneven p orbitals, which aren't counted, often outweigh it.", "The gradient at Au1 and Au2 is less sure than the known error says. Those of linear gold(I) were 11 to 38% too small, and those of square-planar gold(III) up to 1.9 mm/s off, most of all where the measured one is near zero.", "Where the asymmetry is near 1, Vzz's sign and axis say little.", "The remaining notes are on the crystal's structure and ground state.", "Without a U, the gap in r²SCAN of a compound with moments on an open d shell can be several times too narrow."]}, "run_times": {"this_property": ["r²SCAN single point with electric field gradients (28 atoms, 112 k-points, spin-polarised): 53 s on 16 vCPUs (Intel Xeon).", "r²SCAN single point (28 atoms, 112 k-points, spin-polarised): 87 s on 16 vCPUs (AMD EPYC).", "Together these used 37 vCPU-minutes."]}}